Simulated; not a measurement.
{"formula": "BH3Se", "space_group": "Pmc2_1", "property": "Bader charges", "method": {"name": "r²SCAN+rVV10, with Bader's analysis of the density", "program": "our DFT code", "known_error": "In our tests on over 100 crystals, our DFT code's and VASP's mean charges of an element differed by 0.01 e in the median, and by about 0.3 e at most, in perchlorates, where our DFT code's match a calculation with all the electrons."}, "notes": ["Sites are numbered by element in the order of the structure's list, and are given only where an element's atoms differ by 0.05 e or more.", "A Bader charge is not an oxidation state: in a salt it's usually smaller, and in an alloy it also counts how the atoms share the space.", "Our own script averages the atoms' charges, and gives any maximum of the density on a bond between two like atoms of a non-metal or metalloid to those atoms.", "The remaining notes are on the crystal's structure and ground state.", "The gap in r²SCAN+rVV10 is typically 20 to 30% too narrow, by our tests."], "values": {"mean_charges_e": {"B": 1.62, "H": -0.44, "Se": -0.3}, "charges_of_unlike_sites_e": {"H1": -0.64, "H2": -0.63, "H3": -0.05}, "mean_basin_volumes_Å3": {"B": 4.3, "H": 9.3, "Se": 27.6}}, "structure": {"cell": {"a": 3.266, "b": 4.241, "c": 8.633}, "sites": [["B", "2a", 0, 0.1284, 0], ["H", "2a", 0, 0.1525, 0.4879], ["H", "2a", 0, 0.2808, 0.8829], ["H", "2b", 0.5, 0.0313, 0.244], ["Se", "2b", 0.5, 0.2851, 0.1279]], "relaxed_in": "r²SCAN+rVV10", "starting_structure": "a calculated one from the Alexandria database"}, "ground_state": {"method": "r²SCAN+rVV10", "program": "our DFT code", "energy_above_hull_meV_per_atom": 0, "magnetic_order": "none"}, "run_times": {"this_property": ["Our DFT code, r²SCAN+rVV10 single point with Bader charges (10 atoms, 288 k-points): 18 s on 4 vCPUs (Intel Xeon)."]}}